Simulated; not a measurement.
{"formula": "LaPtZn3", "space_group": "Cmcm", "property": "surface energy and work function", "of": {"face": "(0 0 1)", "termination": "half a plane of Zn, with LaPtZn at 1.65 Å beneath it as cut"}, "method": {"name": "r²SCAN on a slab", "program": "dft", "known_error": "In our r²SCAN tests, work functions were 0.2 eV too low on average and up to 0.7 (37 faces of 16 crystals), and five elements' mean surface energies within 21% of measurement; compounds' are untested."}, "notes": ["The surface stress is rough: in our test on one face of a metal, it went from 0.8 to 1.9 N/m with the mesh and the thickness.", "The cut leaves half of one plane on each side, and a face that ends in a whole plane can have very different values.", "The cut breaks 20.3 La–Zn (3.33 to 3.53 Å), 6.8 La–Pt (3.51 Å), 6.8 Pt–Zn (2.57 Å) and 6.8 Zn–Zn (2.55 Å) bonds per nm², for the two new faces together.", "The slab is bare and stoichiometric. A learned potential (PET-OMat) chose its cut and starting positions, from which r²SCAN relaxed it. A reconstruction may have been missed, and no other thickness was tried.", "The values leave out spin–orbit coupling."], "structure": {"cell": {"a": 5.74, "b": 10.282, "c": 6.584}, "sites": [["La", "4c", 0, 0.2361, 0.25], ["Pt", "4c", 0, 0.6446, 0.25], ["Zn", "4c", 0, 0.8881, 0.25], ["Zn", "8e", 0.2736, 0, 0]], "relaxed_in": "r²SCAN", "starting_structure": "a calculated one from the Alexandria database", "slab": {"atoms": 60, "thickness_A": 19.8, "surface_cell": {"a": 5.74, "b": 10.28, "gamma": 90.0}}}, "values": {"surface_energy_J_per_m2": 1.17, "work_function_eV": 4.0, "tensile_surface_stress_averaged_over_directions_N_per_m": 0.3, "outer_atoms_move_out_from_slab_middle_A": {"Zn": -0.31}}, "ground_state": {"method": "r²SCAN", "program": "dft", "energy_above_hull_meV_per_atom": 24, "magnetic_order": "none"}, "notes_on_the_results": {"notes": ["Another cut of this face gives 1.21 J/m², as the mean of its two sides."]}, "run_times": {"this_property": ["The learned potential PET-OMat, first guess at the structure, which DFT may not use (10 atoms): 9 s on 4 vCPUs (Intel Xeon).", "The learned potential PET-OMat, screening and relaxations of candidate slabs, 3 runs (at most 112 atoms): from 67 s (1 face) to 5.8 min (13 faces) on 16 vCPUs (AMD EPYC), summing to 8.1 min.", "r²SCAN relaxation in a fixed cell, 5 runs (cell with vacuum): from 36 s (30 atoms, 49 k-points, 5 steps) to 9.3 min (60 atoms, 20 k-points, 9 steps) on 16 vCPUs, summing to 15 min.", "r²SCAN single point, 9 runs: from 14 s (10 atoms, 10×10×10 k-mesh) to 6.6 min (60 atoms, 60 k-points, cell with vacuum) on 16 vCPUs, summing to 17 min.", "Together these used 11 vCPU-hours.", "These runs were for 5 cuts of its faces together."]}}